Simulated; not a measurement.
{"material": "amorphous Si₆₆Ca₃₄ oxynitride with 59% N", "nominal_atomic_percent": {"Ca": 14.9, "N": 33.14, "O": 23.03, "Si": 28.92}, "how_its_cells_were_made": "The learned potential PET-MAD-S 1.6 cooled 6 melts of about 103 atoms (starting temperature 3400 to 4400 K) at 75 to 96 K/ps, with its pressure corrected to DFT's, to 45% of their starting temperature, and then to 300 K in a few ps. VASP, in r²SCAN+rVV10 without spin, then relaxed each glass's atoms and volume at 0 K. Springs kept the hot anions from pairing. So fast a quench leaves more disorder than a real glass has, and the composition may really crystallise or unmix.", "cell": "Number 6 of 6. One cell's values scatter about the glass's.", "atoms_in_the_cell": {"Ca": 15, "N": 34, "O": 24, "Si": 30}, "structure": {"method": "A learned potential's quench, last relaxed in r²SCAN+rVV10 by our DFT code.", "cubic_cell_side_angstrom": 10.955, "positions_angstrom": {"Ca": [[5.12, 9.63, 10.3], [0.5, 3.26, 5.72], [9.94, 3.69, 0.14], [3.63, 2.64, 3.9], [4.47, 7.12, 1.92], [6.67, 1.68, 2.82], [4.91, 7.05, 6.82], [5.16, 0.28, 6.03], [3.28, 1.22, 0.91], [7.77, 1.38, 10.63], [3.3, 3.44, 7.49], [10.86, 1.04, 9.06], [10.73, 7.47, 3.31], [8.43, 4.61, 3.42], [8.91, 6.24, 6.96]], "N": [[0.06, 7.17, 7.63], [2.15, 5.45, 10.11], [0.96, 10.39, 0.78], [4.71, 7.21, 10.03], [1.23, 9.44, 3.95], [5.43, 9.21, 1.71], [7.62, 3.81, 6.95], [6.41, 6.35, 3.56], [2.94, 10.51, 10.0], [0.86, 0.91, 3.17], [10.08, 9.57, 2.28], [6.2, 3.67, 4.29], [5.49, 4.92, 0.45], [9.47, 10.75, 4.64], [2.69, 3.8, 1.23], [7.24, 1.4, 5.32], [9.85, 1.4, 1.26], [5.33, 5.16, 8.31], [2.09, 7.88, 10.74], [10.37, 6.97, 10.48], [0.99, 6.07, 1.78], [3.01, 9.97, 6.17], [7.88, 8.37, 0.43], [8.6, 5.65, 1.39], [2.09, 7.22, 5.47], [3.95, 8.52, 3.92], [9.61, 2.49, 4.06], [1.9, 5.02, 6.66], [7.75, 8.64, 3.45], [1.91, 4.47, 3.98], [3.47, 2.53, 9.82], [7.47, 5.84, 10.1], [1.87, 1.23, 7.91], [6.44, 2.78, 9.31]], "O": [[5.41, 0.93, 0.01], [4.82, 2.57, 1.96], [3.09, 10.41, 2.22], [3.08, 1.72, 5.73], [9.2, 2.6, 9.13], [2.82, 7.2, 8.08], [5.01, 0.26, 3.73], [4.34, 4.95, 2.82], [4.24, 5.42, 5.24], [8.99, 6.5, 4.61], [0.19, 3.52, 2.16], [0.9, 2.94, 10.22], [9.4, 10.48, 10.53], [7.69, 10.65, 2.14], [0.47, 9.38, 9.28], [4.62, 0.84, 8.43], [10.15, 4.28, 7.22], [7.01, 7.46, 6.03], [7.09, 10.26, 9.46], [0.69, 0.5, 5.83], [5.37, 2.91, 6.75], [8.98, 8.46, 8.86], [7.64, 3.28, 1.09], [9.54, 1.79, 6.7]], "Si": [[9.1, 3.15, 7.6], [2.64, 8.82, 4.94], [3.08, 6.89, 9.68], [3.04, 0.87, 9.0], [10.55, 2.04, 2.67], [7.27, 4.79, 0.62], [1.55, 6.66, 7.08], [5.42, 5.15, 4.07], [10.22, 10.71, 1.03], [1.02, 6.53, 0.17], [0.24, 10.8, 4.44], [6.69, 2.94, 5.71], [8.79, 9.97, 3.28], [1.47, 10.36, 2.44], [5.71, 5.84, 9.84], [10.57, 7.97, 9.0], [4.42, 4.04, 1.45], [1.67, 9.52, 10.43], [7.08, 9.05, 1.87], [2.26, 3.73, 10.49], [2.52, 5.54, 5.15], [8.26, 9.38, 10.02], [2.22, 0.47, 6.42], [8.65, 6.79, 0.13], [6.23, 3.77, 8.0], [8.92, 1.37, 5.19], [5.14, 1.89, 9.69], [1.48, 4.56, 2.34], [4.49, 9.84, 3.02], [7.48, 7.27, 4.47]]}}, "density": {"method": "The volume that VASP's r²SCAN+rVV10 gave after the learned potential's quench.", "known_error": "It was 4% from the measured density (root mean square) in 45 oxide glasses and dense films.", "g_per_cm3": 2.91}, "thermal_conductivity": {"method": "Calculated by the harmonic theory of Allen and Feldman, in r²SCAN+rVV10 without spin, by our plane-wave PAW DFT code. That relaxed the cell's atoms again at its volume, to 0.003 eV/Å, and found its force constants by perturbation theory, at 500 eV and Γ. They were interpolated to 4×4×4 wavevectors, with the long-ranged forces of the Born charges. A mode's diffusivity sums its couplings to the others by the heat flux, and we gave that sum's delta function a Gaussian's standard deviation of 1.4 meV, which is four spacings of the lower half of the modes. The modes have Bose–Einstein statistics, and the structure is frozen at every temperature. Anharmonicity, the long free paths of sound waves, any electrons' heat and a film's interfaces are left out.", "known_error": "It usually reads low, and it failed its check on films. For about 55 bulk oxide glasses at room temperature, it gave a median 0.8 of the measured value, and 0.65 to 1.1 for eight in ten. About a quarter of those were measured as diffusivities, which we multiplied by our own heat capacities. For 19 oxide and nitride films the median was 0.8 too, but that range was 0.5 to 1.6, and it predicted the changes between one laboratory's films no better than assuming none. In–Zn and In–Ga–Zn oxides read 0.45 to 0.75, and no oxide of Hf or Zr could be checked. Other temperatures are nearly unchecked, and the cold values can be much lower still, as Si₃N₄'s was at 100 K.", "at_300_k_w_per_m_k": 0.971, "along_x_y_and_z_at_300_k_w_per_m_k": [1.1, 0.877, 0.939], "by_temperature_w_per_m_k": {"100 K": 0.44, "150 K": 0.645, "200 K": 0.79, "250 K": 0.895, "300 K": 0.971, "400 K": 1.07, "500 K": 1.14, "600 K": 1.17}}, "dielectric_response": {"method": "Perturbation theory in r²SCAN+rVV10 by our DFT code, on a shifted 2×2×2 mesh, with the ions' part from the harmonic modes at Γ. One soft mode can dominate that part in a cell.", "known_error": "These weren't themselves checked against measurements. In 356 oxide cells both constants were a median 2% above those of a method in VASP, whose static constant erred by about 25% against measured oxides. That one was 1.6 to 1.8 times too high for five of nine films with much La or Zr, and only 0.4 to 0.6 of the four highest measured constants, those of Nb₂O₅, SrTa₂O₆, LaLuO₃ and a bismuth borate.", "electronic_dielectric_constant": 3.47, "static_dielectric_constant": 11.3, "mean_born_charges_e": {"Ca": 2.42, "N": -2.32, "O": -2.0, "Si": 3.02}}, "run_times": ["r²SCAN+rVV10 relaxation, perturbation theory with a field and Allen–Feldman sums in our DFT code (103 atoms): 448 s on 16 vCPUs (AMD EPYC)."]}